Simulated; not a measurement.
{"formula": "Cs3SnCl6", "space_group": "P2_1/c", "property": "magnetic ground state among collinear orders", "method": {"name": "r²SCAN+rVV10", "program": "dft", "known_error": "On insulators without a U in our tests, it told rightly whether a magnet has a net moment or is an antiferromagnet in 124 of 135, missed measured ordered moments by 0.4 μB on average, and gave an order to 9 of 22 that really have none. Its competing phases and elements may have used any of our builds. Put on one zero, their energies agreed within 0.13 meV per atom in nine of ten, but about one magnetic run in fifty ended in another state."}, "notes": ["The moments are spins alone, and a site's is that within a sphere whose radius is about 0.4 of its atom's shortest bond.", "A label such as Cl1 counts that element's sites, in the structure's order.", "The values with spin–orbit coupling rest on a further run, with no atom moved and the spins started along c. All the others leave it out."], "caution": "Some of these results are doubtful; see the notes after them.", "values": {"magnetic_order": "antiferromagnetic", "kind_of_order_is_decided_in_this_method": true, "net_moment_μB_per_formula_unit": 0.0, "site_moments_μB": {"Sn": [0.26, -0.26], "Cl1": [0.09, -0.09], "Cl2": [0.09, -0.09], "Cl3": [0.08, -0.08]}, "with_spin_orbit": {"sizes_of_spin_moments_μB": {"Sn": 0.26}}, "without_it_on_the_same_k_points": {"sizes_of_spin_moments_μB": {"Sn": 0.26}}, "list_of_orders": [{"order": "the ground state's order (spins opposed in all of the Sn–Sn pairs at 7.62 Å and none at 8.00 Å)", "energy_meV_per_magnetic_atom": -3.9}, {"order": "spins opposed in all of the Sn–Sn pairs at 7.62 Å and all at 8.00 Å", "energy_meV_per_magnetic_atom": -3.9}, {"order": "spins opposed in none of the Sn–Sn pairs at 7.62 Å and half at 8.00 Å", "energy_meV_per_magnetic_atom": -2.4}, {"order": "spins opposed in all of the Sn–Sn pairs at 7.62 Å and half at 8.00 Å", "energy_meV_per_magnetic_atom": -0.1}, {"order": "parallel spins", "energy_meV_per_magnetic_atom": 0}]}, "structure": {"cell": {"a": 7.616, "b": 8.48, "c": 13.768, "beta": 124.53}, "sites": [["Cs", "2a", 0, 0, 0], ["Cs", "4e", 0.2858, 0.0798, 0.7526], ["Sn", "2d", 0.5, 0, 0.5], ["Cl", "4e", 0.1802, 0.0352, 0.2808], ["Cl", "4e", 0.2535, 0.6574, 0.0417], ["Cl", "4e", 0.4051, 0.2315, 0.0559]], "relaxed_in": "r²SCAN+rVV10", "starting_structure": "a calculated one from the Alexandria database"}, "ground_state": {"method": "r²SCAN+rVV10", "program": "dft", "energy_above_hull_meV_per_atom": 99}, "notes_on_the_results": {"notes": ["By their coarse meshes of k-points, the list's energies can be several meV off.", "Spins are opposed in all of the Sn–Sn pairs at 7.62 Å and in none at 8.00 Å. The spins form alternating (1 0 −2) layers, 6.4 Å apart. With its spins parallel, the net moment is 1.00 μB per formula unit, which counts the spin outside the spheres too.", "This is the lowest state found from seven collinear starts. The list's distances and energies, per Sn, are from rougher runs with fewer k-points, on the structure relaxed from parallel spins. With the full k-points, and relaxed only where that promised a gain, this state lies 3.8 meV per Sn below parallel spins. Relaxing this order promised next to no gain, so its structure is the one to which the parallel start relaxed. The list leaves out further states, from +0.2 up.", "In r²SCAN+rVV10, a gap as narrow as this crystal's is often half the real one, or less.", "By the formula's charges, its Sn has a partly filled s shell, so in the real crystal those ions may split into two valences, and have no moments. In our tests the lowest forms of BaBiO₃, SrBiO₃ and BiO₂ had two Bi sites and no moments."]}}